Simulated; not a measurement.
{"formula": "Rb5AgBi2", "space_group": "R-3m", "property": "Bader charges", "method": {"name": "r²SCAN+rVV10, with Bader's analysis of the density", "program": "our DFT code", "known_error": "In our tests on over 100 crystals, our DFT code's and VASP's mean charges of an element differed by 0.01 e in the median, and by about 0.3 e at most, in perchlorates, where our DFT code's match a calculation with all the electrons."}, "notes": ["A Bader charge is not an oxidation state: in a salt it's usually smaller, and in an alloy it also counts how the atoms share the space.", "Our own script averages the atoms' charges, and gives any maximum of the density on a bond between two like atoms of a non-metal or metalloid to those atoms.", "The values leave out spin–orbit coupling.", "The remaining notes are on the crystal's structure and ground state.", "The ground state's two gaps alone don't show whether spin–orbit coupling has inverted the bands.", "With spin–orbit coupling a gap in r²SCAN+rVV10 is usually too narrow, unless the bands are inverted, so it needn't be nearer the real one than the gap without."], "caution": "The crystal's structure or ground state is in some doubt; see the notes after the results.", "values": {"mean_charges_e": {"Rb": 0.69, "Ag": -0.52, "Bi": -1.47}, "mean_basin_volumes_Å3": {"Rb": 33.4, "Ag": 38.1, "Bi": 66.7}}, "structure": {"cell": {"a": 6.251, "c": 29.997}, "sites": [["Rb", "3a", 0, 0, 0], ["Rb", "6c", 0, 0, 0.1347], ["Rb", "6c", 0, 0, 0.2831], ["Ag", "3b", 0, 0, 0.5], ["Bi", "6c", 0, 0, 0.4086]], "relaxed_in": "r²SCAN+rVV10", "starting_structure": "a calculated one from the Alexandria database"}, "ground_state": {"method": "r²SCAN+rVV10", "program": "our DFT code", "energy_above_hull_meV_per_atom": 0, "magnetic_order": "none"}, "notes_on_the_results": {"notes": ["The remaining notes are on the crystal's structure and ground state.", "At its size, the gap in r²SCAN+rVV10 is typically 20 to 40% too narrow, by our tests, and can be under half the real one."]}, "run_times": {"this_property": ["Our DFT code, r²SCAN+rVV10 single point with Bader charges (8 atoms, 108 k-points): 32 s on 4 vCPUs (Intel Xeon)."]}}